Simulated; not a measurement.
{"formula": "SrRh6Bi4", "space_group": "P-6m2", "property": "Bader charges", "method": {"name": "r²SCAN, with Bader's analysis of the density", "program": "our DFT code", "known_error": "In our tests on over 100 crystals, our DFT code's and VASP's mean charges of an element differed by 0.01 e in the median, and by about 0.3 e at most, in perchlorates, where our DFT code's match a calculation with all the electrons."}, "notes": ["Sites are numbered by element in the order of the structure's list, and are given only where an element's atoms differ by 0.05 e or more.", "A Bader charge is not an oxidation state: in a salt it's usually smaller, and in an alloy it also counts how the atoms share the space.", "Our own script averages the atoms' charges, and gives any maximum of the density on a bond between two like atoms of a non-metal or metalloid to those atoms.", "Electrons between the atoms, as in an electride, count as an atom's unless the density has a maximum there.", "The values leave out spin–orbit coupling."], "structure": {"cell": {"a": 7.799, "c": 4.172}, "sites": [["Sr", "1a", 0, 0, 0], ["Rh", "3j", 0.5377, 0.4623, 0], ["Rh", "3k", 0.2046, 0.7954, 0.5], ["Bi", "1c", "1/3", "2/3", 0], ["Bi", "3k", 0.8103, 0.1897, 0.5]], "relaxed_in": "r²SCAN", "starting_structure": "a calculated one from the Alexandria database"}, "values": {"mean_charges_e": {"Sr": 1.37, "Rh": -0.42, "Bi": 0.28}, "charges_of_unlike_sites_e": {"Rh1": -0.35, "Rh2": -0.49, "Bi1": 0.51, "Bi2": 0.21}, "mean_basin_volumes_Å3": {"Sr": 18.3, "Rh": 19.2, "Bi": 21.5}}, "ground_state": {"method": "r²SCAN", "program": "our DFT code", "energy_above_hull_meV_per_atom": 62, "magnetic_order": "none"}, "run_times": {"this_property": ["Our DFT code, r²SCAN single point with Bader charges (11 atoms, 588 k-points): 48 s on 4 vCPUs (AMD EPYC)."]}}